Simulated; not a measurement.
{"formula": "Cr3Ga", "space_group": "Fm-3m", "property": "magnetic ground state among collinear orders", "method": {"name": "r²SCAN", "program": "dft", "known_error": "On metals of V to Ni other than oxides and halides in our tests, it told rightly whether a magnet has a net moment or is an antiferromagnet in 82 of 96, made strong magnets' net moments 14% too large on average, and gave moments to 13 of 22 that have no magnetic order. Its competing phases and elements may have used any of our builds. Put on one zero, their energies agreed within 0.13 meV per atom in nine of ten, but about one magnetic run in fifty ended in another state."}, "notes": ["The moments are spins alone, and a site's is that within a sphere whose radius is about 0.4 of its atom's shortest bond.", "A label such as Cr1 counts that element's sites, in the structure's order.", "Moments that are too large can reverse the polarisation's sign, as they do in iron.", "r²SCAN puts the magnetic metals Cr, Fe and Co too low in energy beside many of their compounds, so one that has been made can seem unstable, most of all where that element is among its competing phases.", "In our tests r²SCAN made most magnetic metals' net moments too large, a few by over half. A weak moment can be several times too large, and even a large one may not be real.", "r²SCAN's large moments on Cr made several metals' volumes over 5% too large in our tests."], "caution": "Some of these results are doubtful; see the notes after them.", "values": {"magnetic_order": "ferrimagnetic", "kind_of_order_is_decided_in_this_method": true, "net_moment_μB_per_formula_unit": 2.98, "magnetisation_T": 0.64, "site_moments_μB": {"Cr1": -2.7, "Cr2": 2.76, "Ga": -0.04}, "spin_polarisation_at_fermi_level_percent": -74, "list_of_orders": [{"order": "the ground state's order (spins opposed in all of the Cr1–Cr2 pairs at 2.60 Å and none of the Cr2–Cr2 pairs at 3.00 Å)", "energy_meV_per_magnetic_atom": 0}, {"order": "spins opposed in 3/4 of the Cr1–Cr2 pairs at 2.60 Å and half of the Cr2–Cr2 pairs at 3.00 Å", "energy_meV_per_magnetic_atom": 219}, {"order": "spins opposed in half of the Cr1–Cr2 pairs at 2.60 Å and all of the Cr2–Cr2 pairs at 3.00 Å", "energy_meV_per_magnetic_atom": 302}]}, "structure": {"cell": {"a": 6.009}, "sites": [["Cr", "4a", 0, 0, 0], ["Cr", "8c", 0.25, 0.25, 0.25], ["Ga", "4b", 0.5, 0.5, 0.5]], "relaxed_in": "r²SCAN", "starting_structure": "a calculated one from the Alexandria database"}, "ground_state": {"method": "r²SCAN", "program": "dft", "energy_above_hull_meV_per_atom": 21}, "notes_on_the_results": {"notes": ["By their coarse meshes of k-points, the list's energies can be several meV off.", "The polarisation is averaged over about 0.1 eV, and is negative since it favours the minority spin.", "Spins are opposed in all of the Cr1–Cr2 pairs at 2.60 Å and in none of the Cr2–Cr2 pairs at 3.00 Å.", "This is the lowest state found from eight collinear starts. The list's distances and energies, per Cr, are from rougher runs with fewer k-points, on the structure relaxed from parallel spins. Some spins of a parallel start turned over by themselves, so there is no relaxed parallel state to compare with. The list leaves out further states, from +405 up."]}}